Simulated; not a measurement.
{"formula": "La8RuRh3", "space_group": "C222", "property": "Mössbauer parameters", "of": {"nucleus": "99Ru"}, "method": {"name": "r²SCAN", "program": "dft", "known_error": "In our tests its isomer shifts missed 11 measured ones by 0.06 mm/s on average, of a range of 1.9."}, "notes": ["The parameters are for atoms at rest. Velocities are for the γ ray of 89.4 keV. The coupling is eQVzz, for the excited level's tabulated quadrupole moment Q of +231 mb (Stone, IAEA, INDC(NDS)-0833, 2021).", "The isomer shift is against Ru metal, from the density at the nucleus by a straight line that is fitted to the measured shifts of 11 sites. Four of those are complex ions, which we calculated in salts of our own choice. We haven't compared this nucleus's calculated couplings with measured ones."], "caution": "Some of these results are doubtful; see the notes after them.", "values": {"sites": {"Ru": {"isomer_shift_mm_per_s": 0.4, "quadrupole_coupling_mm_per_s": 0.11, "Vzz_1e21_V_per_m2": 1.37, "asymmetry": 0.0, "Vzz_axis": "along b (towards a neighbouring La)"}}}, "structure": {"cell": {"a": 8.063, "b": 11.92, "c": 8.261}, "sites": [["La", "4g", 0, 0.2352, 0], ["La", "4h", 0, 0.2381, 0.5], ["La", "8l", 0.2429, 0.0082, 0.246], ["Ru", "2a", 0, 0, 0], ["Rh", "2d", 0, 0, 0.5], ["Rh", "4k", 0.25, 0.25, 0.2557]], "relaxed_in": "r²SCAN", "starting_structure": "a calculated one from the Alexandria database"}, "ground_state": {"method": "r²SCAN", "program": "dft", "energy_above_hull_meV_per_atom": 32, "magnetic_order": "none"}, "notes_on_the_results": {"notes": ["At Ru, a coarser mesh of k-points changes the quadrupole coupling by 0.01 mm/s.", "By Löwdin's projections, Ru's d orbitals hold 7.57 electrons, and dxy + dx²−y² − (dxz + dyz)/2 − dz² is +0.01, with z along the axis of Vzz. These counts move charge from anions to cations, so they compare only between sites with like neighbours, and to about 0.03 electron. A positive imbalance makes Vzz more positive, but uneven p orbitals, which aren't counted, often outweigh it."]}, "run_times": {"this_property": ["r²SCAN single point with electric field gradients, 2 runs (12 atoms): 21 s (240 k-points) and 27 s (480 k-points) on 16 vCPUs (AMD EPYC).", "r²SCAN single point (12 atoms, 240 k-points): 28 s on 16 vCPUs (AMD EPYC).", "Together these used 20 vCPU-minutes."]}}